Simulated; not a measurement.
{"series": "O between two crystals of Ru(10-10)", "what_changes": "its amount", "about": "These values are gathered from the members' own records, and the series may have further members that aren't given here. A pair of members is compared in the methods that have both. The methods disagree on it if two put it in opposite orders, each by more than any stated margin, and it's otherwise too close to tell if one is within that margin. Signs are counted likewise. A percentage is null where the mean size is within the margin. Agreement between methods doesn't show that they're right.", "quantities": [{"quantity": "the specific resistance at 300 K, in fΩ m²", "methods_and_checks": ["Landauer transmission at zero bias between perfect leads, by plane-wave DFT, with every method on one structure. The value is 1/G − (1/G₁ + 1/G₂)/2, where G₁ and G₂ are the ballistic conductances of the two leads alone. A join with foreign atoms is in the lowest form that was found with the conductors' faces free to rearrange, and not as a process would leave it. Leads of one conductor are aligned or twinned, so their clean join has no ordinary grain boundary and little or no resistance, whereas two conductors' has its own. Its values can differ twofold between nearly tied forms, or between repeats. This method missed its lab check. On sharp joins of 27 pairs of elemental metals, the main method differed from the resistances measured in cold, mostly sputtered multilayers by a factor of 1.8 on average, with 16 too high, and several off by over threefold. A magnet counted by a quarter of the sum of its two spins' resistances. Without the 4 pairs that mix most in those samples the mean factor was 1.6. Where two pairs' measurements differ by over 75%, it ordered them rightly 83% of the time. Through a layer of h-BN it was many orders of magnitude under the one measurement, whose transferred sheet may not have been in clean contact. We found no usable measurement for a conducting liner, a residue or a compound's join."], "members": [{"member": "about 3 O atoms per nm²", "note": "It has 3.5 per nm². From the bottom up, the repeat's layers of atoms around the O are 5 Ru / 5 Ru / 5 Ru / 4 Ru + 2 O / 5 Ru / 5 Ru / 5 Ru, with 0.8, 1.6, 0.8, 1.6, 0.8 and 1.5 Å between their mean heights. The plane there that the fewest bonds between the leads' atoms cross has 78% as many as in the lower crystal, counting a bond as fading from 2.72 to 3.04 Å.", "r²SCAN": 0.358, "PBEsol": 0.355, "LAK": 0.365}, {"member": "about 7.5 O atoms per nm²", "note": "It has 6.9 per nm². From the bottom up, the repeat's layers of atoms around the O are 5 Ru / 5 Ru / 5 Ru / 5 Ru / 1 O / 4 Ru + 1 O / 4 Ru + 1 O / 1 O / 5 Ru / 5 Ru / 5 Ru / 5 Ru, with 0.8, 1.5, 0.8, 0.9, 0.7, 0.8, 0.7, 0.9, 0.8, 1.5 and 0.8 Å between their mean heights. The plane there that the fewest bonds between the leads' atoms cross has 71% as many as in the lower crystal, counting a bond as fading from 2.72 to 3.04 Å. Other forms, in r²SCAN: 0.719 (0.03 J/m² higher) and 0.61 (0.11 J/m² higher).", "r²SCAN": 0.702, "PBEsol": 0.695, "LAK": 0.715}, {"member": "about 15 O atoms per nm²", "note": "It has 15.6 per nm². From the bottom up, the repeat's layers of atoms around the O are 5 Ru / 5 Ru / 5 Ru / 5 Ru / 5 O / 4 O / 5 Ru / 5 Ru / 5 Ru / 5 Ru, with 0.8, 1.5, 0.9, 1.0, 0.9, 0.9, 0.9, 1.5 and 0.8 Å between their mean heights. One plane there is crossed by no bond of under 3.04 Å between the leads' atoms.", "r²SCAN": 1.42, "PBEsol": 1.31, "LAK": 1.55}], "agreement": {"margin": 0.02, "all methods": {"on_each_member's_sign": {"agree": 3, "disagree": 0}, "on_each_pair's_order": {"agree": 3, "disagree": 0}}, "PBEsol against r²SCAN": {"on_each_member's_sign": {"agree": 3, "disagree": 0}, "on_each_pair's_order": {"agree": 3, "disagree": 0}, "mean_difference": -0.04, "mean_absolute_difference_as_percent_of_the_mean_size": 4.8, "mean_absolute_difference_in_changes_between_members_as_percent_of_their_mean_size": 10.1}, "LAK against r²SCAN": {"on_each_member's_sign": {"agree": 3, "disagree": 0}, "on_each_pair's_order": {"agree": 3, "disagree": 0}, "mean_difference": 0.05, "mean_absolute_difference_as_percent_of_the_mean_size": 6.0, "mean_absolute_difference_in_changes_between_members_as_percent_of_their_mean_size": 11.6}}}, {"quantity": "the least work of separation that was found, with the foreign atoms free to take either face, in J/m²", "methods_and_checks": ["Plane-wave DFT, at 0 K, with the other methods as single points. A join with foreign atoms is in the lowest form that was found with the conductors' faces free to rearrange, and not as a process would leave it. Leads of one conductor are aligned or twinned, so their clean join has no ordinary grain boundary and little or no resistance, whereas two conductors' has its own. Its values can differ twofold between nearly tied forms, or between repeats. The work of separation is the least that was found for a cut at the join, with the foreign atoms free to take any place on either face, so a fast crack may need more. The leads' atoms only relax after each such move, though that can rebuild a face. None comes from or goes to the bulk on parting, so the faces keep any vacancies of the join. Works of adhesion missed our lab check, on 12 similar pairs, nearly all with Cu. Clean cells at 0 K differed from the measurements, most of which were made hot, by 99% of their size on average (10 too high)."], "members": [{"member": "about 3 O atoms per nm²", "note": "It has 3.5 per nm². From the bottom up, the repeat's layers of atoms around the O are 5 Ru / 5 Ru / 5 Ru / 4 Ru + 2 O / 5 Ru / 5 Ru / 5 Ru, with 0.8, 1.6, 0.8, 1.6, 0.8 and 1.5 Å between their mean heights. The plane there that the fewest bonds between the leads' atoms cross has 78% as many as in the lower crystal, counting a bond as fading from 2.72 to 3.04 Å.", "r²SCAN": 4.9, "PBEsol": 5.29, "RPBE": 4.02}, {"member": "about 7.5 O atoms per nm²", "note": "It has 6.9 per nm². From the bottom up, the repeat's layers of atoms around the O are 5 Ru / 5 Ru / 5 Ru / 5 Ru / 1 O / 4 Ru + 1 O / 4 Ru + 1 O / 1 O / 5 Ru / 5 Ru / 5 Ru / 5 Ru, with 0.8, 1.5, 0.8, 0.9, 0.7, 0.8, 0.7, 0.9, 0.8, 1.5 and 0.8 Å between their mean heights. The plane there that the fewest bonds between the leads' atoms cross has 71% as many as in the lower crystal, counting a bond as fading from 2.72 to 3.04 Å. On parting, 2 Ru of the leads moved by over 1 Å (up to 2.8), and the work includes whatever that rebuilding gains.", "r²SCAN": 4.02, "PBEsol": 4.29, "RPBE": 3.07}, {"member": "about 15 O atoms per nm²", "note": "It has 15.6 per nm². From the bottom up, the repeat's layers of atoms around the O are 5 Ru / 5 Ru / 5 Ru / 5 Ru / 5 O / 4 O / 5 Ru / 5 Ru / 5 Ru / 5 Ru, with 0.8, 1.5, 0.9, 1.0, 0.9, 0.9, 0.9, 1.5 and 0.8 Å between their mean heights. One plane there is crossed by no bond of under 3.04 Å between the leads' atoms.", "r²SCAN": 1.81, "PBEsol": 1.69, "RPBE": 0.67}], "agreement": {"margin": 0.05, "all methods": {"on_each_member's_sign": {"agree": 3, "disagree": 0}, "on_each_pair's_order": {"agree": 3, "disagree": 0}}, "PBEsol against r²SCAN": {"on_each_member's_sign": {"agree": 3, "disagree": 0}, "on_each_pair's_order": {"agree": 3, "disagree": 0}, "mean_difference": 0.18, "mean_absolute_difference_as_percent_of_the_mean_size": 7.3, "mean_absolute_difference_in_changes_between_members_as_percent_of_their_mean_size": 16.5}, "RPBE against r²SCAN": {"on_each_member's_sign": {"agree": 3, "disagree": 0}, "on_each_pair's_order": {"agree": 3, "disagree": 0}, "mean_difference": -0.99, "mean_absolute_difference_as_percent_of_the_mean_size": 27.7, "mean_absolute_difference_in_changes_between_members_as_percent_of_their_mean_size": 8.4}}}]}